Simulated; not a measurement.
{"formula": "SrIn2P2", "space_group": "P6_3/mmc", "property": "orbital make-up of the electronic states", "method": {"name": "r²SCAN+rVV10, with Löwdin's projections of the states", "program": "our DFT code", "known_error": "In our tests on 61 crystals, our DFT code and VASP agreed within 0.05 eV on a centre and 1 point on a share nine times in ten, but another choice of orbitals often changes a share by 10 to 60% of itself, and typically moves a centre by 0.1 eV, or by 0.3 for an early metal's d and 0.7 for a metal's p."}, "notes": ["Our DFT code projects the states on free atoms' orbitals, made orthogonal by Löwdin's method, and our own script averages over energy, so counts and shares are approximate.", "A shell's centre is the mean energy of the middle 80% of its filled states, over all its element's atoms, and its marks are the means around their 10% and 90% points. Its count includes its share of the bonds, so a formally empty shell has one too.", "Energies are from the valence-band top, and states are counted down to −17 eV. A shell may have gaps between its marks, so its centre is a mean and needn't be a level. Weight in a distant band can pull a mark far out, and the centre too.", "The shares of the highest filled and the lowest empty state are means over any states that are degenerate with them. Those within 0.3 eV can differ, since a flatter band nearby can outweigh that state.", "The rest of the states lies in shells that aren't named, such as most elements' outer s, or in no orbital, as between the atoms. At the lowest empty state it is so large that the named shells are a poor description. Most metals' empty p shells aren't projected on, so their neighbours' counts and shares take in part of that weight.", "The empty d shell of Sr is projected on for the shares, and not for the counts.", "The d shell of Sr is wide enough to take in part of the neighbours' states, so its weight in the filled states can be too high.", "These states are calculated without spin–orbit coupling, which would split In 5p."], "caution": "The crystal's structure or ground state is in some doubt; see the notes after the results.", "structure": {"cell": {"a": 4.106, "c": 17.854}, "sites": [["Sr", "2a", 0, 0, 0], ["In", "4f", "1/3", "2/3", 0.1722], ["P", "4f", "1/3", "2/3", 0.6087]], "relaxed_in": "r²SCAN+rVV10", "starting_structure": "a measured one from the Crystallography Open Database"}, "values": {"filled_shells": {"In 5s": {"electrons_per_atom": 1.1, "centre_eV": -6.29, "lower_mark_eV": -11.0, "upper_mark_eV": -2.9}, "In 5p": {"electrons_per_atom": 1.8, "centre_eV": null, "lower_mark_eV": null, "upper_mark_eV": -1.6}, "P 3p": {"electrons_per_atom": 4.2, "centre_eV": -3.0, "lower_mark_eV": -5.8, "upper_mark_eV": -1.6}}, "shares_within_0.3_eV_of_the_valence_band_top_percent": {"P 3p": 68, "In 5p": 17, "In 5s": 6, "Sr 4d": 4, "the rest": 5}, "shares_within_0.3_eV_of_the_conduction_band_bottom_percent": {"Sr 4d": 30, "P 3p": 16, "In 5s": 16, "In 5p": 14, "the rest": 24}, "shares_of_the_highest_filled_state_percent": {"P 3p": 74, "In 5p": 18, "In 5s": 5, "the rest": 3}, "shares_of_the_lowest_empty_state_percent": {"In 5s": 35, "In 5p": 6, "P 3p": 3, "Sr 4d": 3, "the rest": 53}}, "ground_state": {"method": "r²SCAN+rVV10", "program": "our DFT code", "energy_above_hull_meV_per_atom": 0, "magnetic_order": "none"}, "notes_on_the_results": {"notes": ["Part of In 5p lies far down, among the s bands, which pull its lower mark down to −10.7 eV, and can pull its centre too, which comes out at −4.31 eV, so neither is given as a value.", "The remaining notes are on the crystal's structure and ground state.", "Learned potentials relaxed some other structures of this formula and put them higher, and DFT didn't calculate them, so one may still be lower.", "At its size, the gap in r²SCAN+rVV10 is typically 20 to 40% too narrow, by our tests, and can be under half the real one."]}, "run_times": {"this_property": ["Our DFT code, r²SCAN+rVV10 single point with density of states, 2 runs (10 atoms, 192 k-points, 1,024-point k-mesh for the density of states): 9 to 20 s each on 16 vCPUs (AMD EPYC).", "Of these, the runs added for the analysis of the shells used 2.4 vCPU-minutes.", "Of these, the runs added for the analysis of the band edges used 5.3 vCPU-minutes."]}}